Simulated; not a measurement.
{"formula": "Ca2Ir4GaP3", "space_group": "P-4m2", "property": "orbital make-up of the electronic states", "method": {"name": "r²SCAN, with Löwdin's projections of the states", "program": "our DFT code", "known_error": "In our tests on 61 crystals, our DFT code and VASP agreed within 0.05 eV on a centre and 1 point on a share nine times in ten, but another choice of orbitals often changes a share by 10 to 60% of itself, and typically moves a centre by 0.1 eV, or by 0.3 for an early metal's d and 0.7 for a metal's p."}, "notes": ["Our DFT code projects the states on free atoms' orbitals, made orthogonal by Löwdin's method, and our own script averages over energy, so counts and shares are approximate.", "A shell's centre is the mean energy of the middle 80% of its filled states, over all its element's atoms, and its marks are the means around their 10% and 90% points. Its count includes its share of the bonds, so a formally empty shell has one too.", "Energies are from the Fermi level, and states are counted down to −12 eV, or −17 for Ga 4s, Ga 4p and P 3p. A shell may have gaps between its marks, so its centre is a mean and needn't be a level. Weight in a distant band can pull a mark far out, and the centre too.", "Densities of states are of both spins, and are converged to about 5%, except beside narrow peaks and in dips. Those at the Fermi level are averaged over about 0.1 eV, so beside a steep edge they take in its tail.", "The rest of the states lies in shells that aren't named, such as most elements' outer s, or in no orbital, as between the atoms. Most metals' empty p shells aren't projected on, so their neighbours' counts and shares take in part of that weight.", "The empty d shell of Ca is projected on for the shares, and not for the counts.", "The d shell of Ca is wide enough to take in part of the neighbours' states, so its weight at the Fermi level can be too high.", "These states are calculated without spin–orbit coupling, which would split Ir 5d."], "structure": {"cell": {"a": 4.063, "c": 9.909}, "sites": [["Ca", "2g", 0, 0.5, 0.2519], ["Ir", "1a", 0, 0, 0], ["Ir", "1b", 0.5, 0.5, 0], ["Ir", "2g", 0, 0.5, 0.6367], ["Ga", "1c", 0.5, 0.5, 0.5], ["P", "1d", 0, 0, 0.5], ["P", "2g", 0, 0.5, 0.8662]], "relaxed_in": "r²SCAN", "starting_structure": "a calculated one from the Alexandria database"}, "values": {"filled_shells": {"Ir 5d": {"electrons_per_atom": 8.1, "centre_eV": -3.5, "lower_mark_eV": -6.3, "upper_mark_eV": -1.4}, "Ga 4s": {"electrons_per_atom": 1.2, "centre_eV": -7.45, "lower_mark_eV": -10.1, "upper_mark_eV": -2.4}, "Ga 4p": {"electrons_per_atom": 2.2, "centre_eV": -4.24, "lower_mark_eV": null, "upper_mark_eV": -0.6}, "P 3p": {"electrons_per_atom": 3.6, "centre_eV": -5.35, "lower_mark_eV": -7.6, "upper_mark_eV": -1.2}}, "states_at_the_fermi_level_per_eV_per_atom": 0.27, "mean_states_per_eV_per_atom_in_ranges_from_the_fermi_level": {"−1.5 to 0 eV": 0.43, "−0.3 to 0 eV": 0.36, "0 to 0.3 eV": 0.28, "0 to 1.5 eV": 0.44}, "shares_at_the_fermi_level_percent": {"Ir 5d": 41, "P 3p": 20, "Ca 3d": 15, "Ga 4p": 11, "Ga 4s": 2, "the rest": 11}, "states_at_the_fermi_level_per_eV_per_atom_of_its_element": {"Ca 3d": 0.21, "Ir 5d": 0.28, "Ga 4s": 0.047, "Ga 4p": 0.3, "P 3p": 0.18}}, "ground_state": {"method": "r²SCAN", "program": "our DFT code", "energy_above_hull_meV_per_atom": 67, "magnetic_order": "none"}, "notes_on_the_results": {"notes": ["Part of Ga 4p lies far down, among the s bands, which pull its lower mark down to −10.2 eV, so that isn't given as a value.", "Within 1.5 eV of the Fermi level the density of states, per eV and atom and averaged over about 0.1 eV, is highest (0.73) at +0.90 eV. It stays above half of that from +0.48 to +1.28 eV. Within 1.5 eV of the Fermi level it is lowest (0.27) at +0.05 eV."]}, "run_times": {"this_property": ["Our DFT code, r²SCAN single point with density of states, 2 runs (10 atoms, 324 k-points, 1,792-point k-mesh for the density of states): 23 to 29 s each on 16 vCPUs.", "Of these, the runs added for the analysis of the shells (methods run: r²SCAN) used 7.7 vCPU-minutes.", "Of these, the runs added for the analysis of the Fermi level (methods run: r²SCAN) used 6.1 vCPU-minutes.", "A calculation may also rest on runs that weren't added for it."]}}